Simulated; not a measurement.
{"formula": "Li2SrTa2O7", "space_group": "I4/mmm", "property": "lattice thermal conductivity", "of": {"temperature_K": 300}, "method": {"name": "harmonic phonons by finite displacements in r²SCAN", "program": "Our DFT code for the forces and phonopy 4.13 for the interpolation, with our own scripts for the force constants and sums", "known_error": "In our tests of r²SCAN, 11 of 136 crystals with a measured structure had an imaginary mode, and in 7 crystals whose lowest mode was at 20i to 73i cm⁻¹, VASP's lay within 9 cm⁻¹ of it."}, "notes": ["Wavevectors q are in the reciprocal axes of the conventional cell.", "The values leave out spin–orbit coupling.", "The remaining notes are on the crystal's structure and ground state.", "The gap in r²SCAN is typically 20 to 30% too narrow, by our tests."], "values": {"conductivity_W_per_m_K": null}, "structure": {"cell": {"a": 3.948, "c": 18.17}, "sites": [["Li", "4d", 0, 0.5, 0.25], ["Sr", "2a", 0, 0, 0], ["Ta", "4e", 0, 0, 0.3846], ["O", "2b", 0, 0, 0.5], ["O", "4e", 0, 0, 0.2816], ["O", "8g", 0, 0.5, 0.1047]], "relaxed_in": "r²SCAN", "starting_structure": "a calculated one from the Materials Project"}, "ground_state": {"method": "r²SCAN", "program": "our DFT code", "energy_above_hull_meV_per_atom": 0, "magnetic_order": "none"}, "notes_on_the_results": {"notes": ["No conductivity was calculated, since the Boltzmann equation needs every phonon to be real.", "There are imaginary modes at 1 of the 4 wavevectors that were calculated. The lowest calculated mode is 91i cm⁻¹ at q = (1/2, 1/2, 0). It has 85% of its kinetic energy on O and 11% on Li. O moves furthest. So the crystal would distort at 0 K, unless zero-point motion prevents it. Heat can make such a structure stable, which harmonic phonons can't show."]}, "run_times": {"this_property": ["Our DFT code, r²SCAN single point (12 atoms, 200 k-points): 12 s on 4 vCPUs (AMD EPYC).", "Our DFT code, r²SCAN single point, 37 runs: from 8 s (12 atoms, 200 k-points) to 20 s (24 atoms, 100 k-points) on 16 vCPUs (AMD EPYC), summing to 8.3 min.", "Our DFT code, r²SCAN DFPT permittivity and Born charges with their ground state (12 atoms, 64 k-points, further k-points of its own for the field's response): 21 s on 4 vCPUs (AMD EPYC).", "phonopy, phonon spectrum and thermal properties from given force constants (12 atoms): 3 s on 4 vCPUs (AMD EPYC).", "phonopy, phonon density of states from given force constants (12 atoms): 2 s on 4 vCPUs (AMD EPYC).", "Together these used 2.3 vCPU-hours."]}}